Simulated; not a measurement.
{"series": "Guests as interstitials at the coincidence interface of B20 CoSi(001) with N-terminated TiN(111)", "what_changes": "the guest", "about": "These values are gathered from the members' own records, and the series may have further members that aren't given here. A pair of members is compared in the methods that have both. The methods disagree on it if two put it in opposite orders, each by more than any stated margin, and it's otherwise too close to tell if one is within that margin. Signs are counted likewise. A percentage is null where the mean size is within the margin. Agreement between methods doesn't show that they're right.", "quantities": [{"quantity": "segregation energy, in eV: the guest's lowest form at the interface less its lowest in the bulk, so negative where it's bound", "methods_and_checks": [{"for": ["H as an interstitial", "C as an interstitial", "N as an interstitial", "O as an interstitial", "F as an interstitial"], "about": "r²SCAN relaxations, from a learned potential's search, with the other methods as single points on those structures, scaled to their own lattices. They're at 0 K, with one guest in a small periodic cell. A guest is kept to its named sort of site, in the bulk too, though it may prefer another. In our tests on 6 cases at interfaces, twice the area moved the lowest segregation energy by 0.04 eV on average (8% of the mean size, and at most 0.11 eV), and the change in the work of separation by 0.07 eV on average (8% of the mean size, and at most 0.18 eV). Harder searches on other potentials found a form over 0.05 eV lower, in the bulk or at the interface, in none of 20 random cases, and on the faces in 4 of 20. None of those tests had a compound wire or SiO2. An added guest in a conducting compound has many forms. Too few measurements could be compared to pass or fail our segregation energies at interfaces. Against the only one, a loosely measured enthalpy at Al's interface with Al₂O₃, r²SCAN bound the guest too weakly, by 57% of the measured size."}, {"for": ["B as an interstitial"], "about": "r²SCAN relaxations, from a learned potential's search, with the other methods as single points on those structures, scaled to their own lattices. They're at 0 K, with one guest in a small periodic cell. A guest is kept to its named sort of site, in the bulk too, though it may prefer another. In our tests on 6 cases at interfaces, twice the area moved the lowest segregation energy by 0.04 eV on average (8% of the mean size, and at most 0.11 eV), and the change in the work of separation by 0.07 eV on average (8% of the mean size, and at most 0.18 eV). Harder searches on other potentials found a form over 0.05 eV lower, in the bulk or at the interface, in none of 20 random cases, and on the faces in 4 of 20. None of those tests had a compound wire or SiO2. An added guest in a conducting compound has many forms. The perfect crystal's energy, from which a segregation energy counts, is corrected to a cell of 432 sites, by r²SCAN's change there, in every method. Too few measurements could be compared to pass or fail our segregation energies at interfaces. Against the only one, a loosely measured enthalpy at Al's interface with Al₂O₃, r²SCAN bound the guest too weakly, by 57% of the measured size."}], "members": [{"member": "H as an interstitial", "note": "r²SCAN gives CoSi moments here that are probably that functional's error, and which have moved its values at such interfaces by up to about 30%. So the other methods are the better guide. In r²SCAN, at the interface, the cell without the guest is magnetic, which may be an artefact. In PBEsol and RPBE, at the interface, there's no value. Another form or spin state lies over 0.05 eV below r²SCAN's lowest there, in those methods.", "r²SCAN": -1.2}, {"member": "B as an interstitial", "note": "r²SCAN gives CoSi moments here that are probably that functional's error, and which have moved its values at such interfaces by up to about 30%. So the other methods are the better guide. In r²SCAN, at the interface, the final single point has forces of up to 0.46 eV/Å, so the form may lie somewhat lower. In r²SCAN and RPBE, at the interface, the cell without the guest is magnetic, which may be an artefact.", "r²SCAN": -3.5, "PBEsol": -3.27, "RPBE": -3.31}, {"member": "C as an interstitial", "note": "r²SCAN gives CoSi moments here that are probably that functional's error, and which have moved its values at such interfaces by up to about 30%. So the other methods are the better guide. In r²SCAN, at the interface, the final single point has forces of up to 0.45 eV/Å, so the form may lie somewhat lower. In r²SCAN and RPBE, at the interface, the cell without the guest is magnetic, which may be an artefact.", "r²SCAN": -3.98, "PBEsol": -3.86, "RPBE": -3.73}, {"member": "N as an interstitial", "note": "r²SCAN gives CoSi moments here that are probably that functional's error, and which have moved its values at such interfaces by up to about 30%. So the other methods are the better guide. In r²SCAN, at the interface, the final single point has forces of up to 0.45 eV/Å, so the form may lie somewhat lower. In r²SCAN and RPBE, at the interface, the cell without the guest is magnetic, which may be an artefact.", "r²SCAN": -3.18, "PBEsol": -2.78, "RPBE": -2.84}, {"member": "O as an interstitial", "note": "r²SCAN gives CoSi moments here that are probably that functional's error, and which have moved its values at such interfaces by up to about 30%. So the other methods are the better guide. In r²SCAN, in the perfect crystal, the final single point has forces of up to 0.46 eV/Å, so the form may lie somewhat lower. In r²SCAN, at the interface, the final single point has forces of up to 0.45 eV/Å, so the form may lie somewhat lower. In r²SCAN and RPBE, at the interface, the cell without the guest is magnetic, which may be an artefact.", "r²SCAN": -3.32, "PBEsol": -2.96, "RPBE": -3.05}, {"member": "F as an interstitial", "note": "r²SCAN gives CoSi moments here that are probably that functional's error, and which have moved its values at such interfaces by up to about 30%. So the other methods are the better guide. In r²SCAN, in the perfect crystal, the final single point has forces of up to 0.46 eV/Å, so the form may lie somewhat lower. In r²SCAN and RPBE, at the interface, the cell without the guest is magnetic, which may be an artefact.", "r²SCAN": -4.25, "PBEsol": -3.54, "RPBE": -3.5}], "agreement": {"margin": 0.05, "all methods": {"on_each_member's_sign": {"agree": 5, "disagree": 0}, "on_each_pair's_order": {"agree": 9, "disagree": 1}}, "PBEsol against r²SCAN": {"on_each_member's_sign": {"agree": 5, "disagree": 0}, "on_each_pair's_order": {"agree": 9, "disagree": 1}, "mean_difference": 0.364, "mean_absolute_difference_as_percent_of_the_mean_size": 10.0, "mean_absolute_difference_in_changes_between_members_as_percent_of_their_mean_size": 48.2}, "RPBE against r²SCAN": {"on_each_member's_sign": {"agree": 5, "disagree": 0}, "on_each_pair's_order": {"agree": 9, "disagree": 1}, "mean_difference": 0.36, "mean_absolute_difference_as_percent_of_the_mean_size": 9.9, "mean_absolute_difference_in_changes_between_members_as_percent_of_their_mean_size": 43.2}}}, {"quantity": "change in the ideal work of separation, in eV for each guest, when the interface is parted into two free faces, with the guest on the face of the wire", "methods_and_checks": ["r²SCAN relaxations, from a learned potential's search, with the other methods as single points on those structures, scaled to their own lattices. They're at 0 K, with one guest in a small periodic cell. A guest is kept to its named sort of site, in the bulk too, though it may prefer another. In our tests on 6 cases at interfaces, twice the area moved the lowest segregation energy by 0.04 eV on average (8% of the mean size, and at most 0.11 eV), and the change in the work of separation by 0.07 eV on average (8% of the mean size, and at most 0.18 eV). Harder searches on other potentials found a form over 0.05 eV lower, in the bulk or at the interface, in none of 20 random cases, and on the faces in 4 of 20. None of those tests had a compound wire or SiO2. An added guest in a conducting compound has many forms. This sort missed its lab check, of the sign of a guest's effect on adhesion. With the guest in the lowest form that counted on either face, r²SCAN (in some cases r²SCAN+rVV10) had the right sign in 12 of 13 cases where it lowers a measured adhesion, and in 6 of 11 where it raises one (3 of 11 before we found values on oxides' faces unsound, and stopped counting them). With the guest kept on the wire's face those were 9 of 13 and 9 of 11. Most of the measurements are loose, and a bare face can be far more reactive than a real one."], "members": [{"member": "H as an interstitial", "note": "r²SCAN gives CoSi moments here that are probably that functional's error, and which have moved its values at such interfaces by up to about 30%. So the other methods are the better guide. In r²SCAN, at the interface, the cell without the guest is magnetic, which may be an artefact. In PBEsol and RPBE, at the interface, there's no value. Another form or spin state lies over 0.05 eV below r²SCAN's lowest there, in those methods. In r²SCAN and RPBE, on the faces, the cell without the guest is magnetic, which may be an artefact.", "r²SCAN": -0.09}, {"member": "B as an interstitial", "note": "r²SCAN gives CoSi moments here that are probably that functional's error, and which have moved its values at such interfaces by up to about 30%. So the other methods are the better guide. In r²SCAN, at the interface, the final single point has forces of up to 0.46 eV/Å, so the form may lie somewhat lower. In r²SCAN and RPBE, at the interface, the cell without the guest is magnetic, which may be an artefact. In r²SCAN and RPBE, on the faces, the cell without the guest is magnetic, which may be an artefact.", "r²SCAN": 1.63, "PBEsol": 1.35, "RPBE": 1.62}, {"member": "C as an interstitial", "note": "r²SCAN gives CoSi moments here that are probably that functional's error, and which have moved its values at such interfaces by up to about 30%. So the other methods are the better guide. In r²SCAN, at the interface, the final single point has forces of up to 0.45 eV/Å, so the form may lie somewhat lower. In r²SCAN and RPBE, at the interface, the cell without the guest is magnetic, which may be an artefact. In r²SCAN and RPBE, on the faces, the cell without the guest is magnetic, which may be an artefact.", "r²SCAN": 1.23, "PBEsol": 1.19, "RPBE": 1.24}, {"member": "N as an interstitial", "note": "r²SCAN gives CoSi moments here that are probably that functional's error, and which have moved its values at such interfaces by up to about 30%. So the other methods are the better guide. In r²SCAN, at the interface, the final single point has forces of up to 0.45 eV/Å, so the form may lie somewhat lower. In r²SCAN and RPBE, at the interface, the cell without the guest is magnetic, which may be an artefact. In r²SCAN and RPBE, on the faces, the cell without the guest is magnetic, which may be an artefact.", "r²SCAN": 0.02, "PBEsol": -0.02, "RPBE": 0.03}, {"member": "O as an interstitial", "note": "r²SCAN gives CoSi moments here that are probably that functional's error, and which have moved its values at such interfaces by up to about 30%. So the other methods are the better guide. In r²SCAN, in the perfect crystal, the final single point has forces of up to 0.46 eV/Å, so the form may lie somewhat lower. In r²SCAN, at the interface, the final single point has forces of up to 0.45 eV/Å, so the form may lie somewhat lower. In r²SCAN and RPBE, at the interface, the cell without the guest is magnetic, which may be an artefact. In r²SCAN and RPBE, on the faces, the cell without the guest is magnetic, which may be an artefact.", "r²SCAN": -0.73, "PBEsol": -1.05, "RPBE": -0.9}, {"member": "F as an interstitial", "note": "r²SCAN gives CoSi moments here that are probably that functional's error, and which have moved its values at such interfaces by up to about 30%. So the other methods are the better guide. In r²SCAN, in the perfect crystal, the final single point has forces of up to 0.46 eV/Å, so the form may lie somewhat lower. In r²SCAN and RPBE, at the interface, the cell without the guest is magnetic, which may be an artefact. In r²SCAN and RPBE, on the faces, the cell without the guest is magnetic, which may be an artefact. In its form on the TiN the guest has taken a Si atom of the wire with it, and left that site empty.", "r²SCAN": -2.19, "PBEsol": -3.13, "RPBE": -3.0}], "agreement": {"margin": 0.05, "all methods": {"on_each_member's_sign": {"agree": 4, "disagree": 0, "too_close_to_tell": 1}, "on_each_pair's_order": {"agree": 10, "disagree": 0}}, "PBEsol against r²SCAN": {"on_each_member's_sign": {"agree": 4, "disagree": 0, "too_close_to_tell": 1}, "on_each_pair's_order": {"agree": 10, "disagree": 0}, "mean_difference": -0.324, "mean_absolute_difference_as_percent_of_the_mean_size": 27.9, "mean_absolute_difference_in_changes_between_members_as_percent_of_their_mean_size": 21.7}, "RPBE against r²SCAN": {"on_each_member's_sign": {"agree": 4, "disagree": 0, "too_close_to_tell": 1}, "on_each_pair's_order": {"agree": 10, "disagree": 0}, "mean_difference": -0.194, "mean_absolute_difference_as_percent_of_the_mean_size": 17.4, "mean_absolute_difference_in_changes_between_members_as_percent_of_their_mean_size": 19.0}}}, {"quantity": "change in the ideal work of separation, in eV for each guest, when the interface is parted into two free faces, with the guest on the face of the other material", "methods_and_checks": ["r²SCAN relaxations, from a learned potential's search, with the other methods as single points on those structures, scaled to their own lattices. They're at 0 K, with one guest in a small periodic cell. A guest is kept to its named sort of site, in the bulk too, though it may prefer another. In our tests on 6 cases at interfaces, twice the area moved the lowest segregation energy by 0.04 eV on average (8% of the mean size, and at most 0.11 eV), and the change in the work of separation by 0.07 eV on average (8% of the mean size, and at most 0.18 eV). Harder searches on other potentials found a form over 0.05 eV lower, in the bulk or at the interface, in none of 20 random cases, and on the faces in 4 of 20. None of those tests had a compound wire or SiO2. An added guest in a conducting compound has many forms. This sort missed its lab check, of the sign of a guest's effect on adhesion. With the guest in the lowest form that counted on either face, r²SCAN (in some cases r²SCAN+rVV10) had the right sign in 12 of 13 cases where it lowers a measured adhesion, and in 6 of 11 where it raises one (3 of 11 before we found values on oxides' faces unsound, and stopped counting them). With the guest kept on the wire's face those were 9 of 13 and 9 of 11. Most of the measurements are loose, and a bare face can be far more reactive than a real one."], "members": [{"member": "H as an interstitial", "note": "r²SCAN gives CoSi moments here that are probably that functional's error, and which have moved its values at such interfaces by up to about 30%. So the other methods are the better guide. In r²SCAN, at the interface, the cell without the guest is magnetic, which may be an artefact. In PBEsol and RPBE, at the interface, there's no value. Another form or spin state lies over 0.05 eV below r²SCAN's lowest there, in those methods. In r²SCAN and RPBE, on the faces, the cell without the guest is magnetic, which may be an artefact.", "r²SCAN": -1.05}, {"member": "B as an interstitial", "note": "r²SCAN gives CoSi moments here that are probably that functional's error, and which have moved its values at such interfaces by up to about 30%. So the other methods are the better guide. In r²SCAN, at the interface, the final single point has forces of up to 0.46 eV/Å, so the form may lie somewhat lower. In r²SCAN and RPBE, at the interface, the cell without the guest is magnetic, which may be an artefact. In r²SCAN and RPBE, on the faces, the cell without the guest is magnetic, which may be an artefact.", "r²SCAN": -1.22, "PBEsol": -1.76, "RPBE": -0.86}, {"member": "C as an interstitial", "note": "r²SCAN gives CoSi moments here that are probably that functional's error, and which have moved its values at such interfaces by up to about 30%. So the other methods are the better guide. In r²SCAN, at the interface, the final single point has forces of up to 0.45 eV/Å, so the form may lie somewhat lower. In r²SCAN and RPBE, at the interface, the cell without the guest is magnetic, which may be an artefact. In r²SCAN and RPBE, on the faces, the cell without the guest is magnetic, which may be an artefact.", "r²SCAN": 0.13, "PBEsol": -0.53, "RPBE": 0.09}, {"member": "N as an interstitial", "note": "r²SCAN gives CoSi moments here that are probably that functional's error, and which have moved its values at such interfaces by up to about 30%. So the other methods are the better guide. In r²SCAN, at the interface, the final single point has forces of up to 0.45 eV/Å, so the form may lie somewhat lower. In r²SCAN and RPBE, at the interface, the cell without the guest is magnetic, which may be an artefact. In r²SCAN and RPBE, on the faces, the cell without the guest is magnetic, which may be an artefact.", "r²SCAN": 0.88, "PBEsol": 0.14, "RPBE": 0.07}, {"member": "O as an interstitial", "note": "r²SCAN gives CoSi moments here that are probably that functional's error, and which have moved its values at such interfaces by up to about 30%. So the other methods are the better guide. In r²SCAN, in the perfect crystal, the final single point has forces of up to 0.46 eV/Å, so the form may lie somewhat lower. In r²SCAN, at the interface, the final single point has forces of up to 0.45 eV/Å, so the form may lie somewhat lower. In r²SCAN and RPBE, at the interface, the cell without the guest is magnetic, which may be an artefact. In r²SCAN and RPBE, on the faces, the cell without the guest is magnetic, which may be an artefact.", "r²SCAN": 1.38, "PBEsol": 1.57, "RPBE": 0.67}, {"member": "F as an interstitial", "note": "r²SCAN gives CoSi moments here that are probably that functional's error, and which have moved its values at such interfaces by up to about 30%. So the other methods are the better guide. In r²SCAN, in the perfect crystal, the final single point has forces of up to 0.46 eV/Å, so the form may lie somewhat lower. In r²SCAN and RPBE, at the interface, the cell without the guest is magnetic, which may be an artefact. In r²SCAN and RPBE, on the faces, the cell without the guest is magnetic, which may be an artefact. In its form on the TiN the guest has taken a Si atom of the wire with it, and left that site empty.", "r²SCAN": -3.3, "PBEsol": -3.88, "RPBE": -3.52}], "agreement": {"margin": 0.05, "all methods": {"on_each_member's_sign": {"agree": 4, "disagree": 1}, "on_each_pair's_order": {"agree": 9, "disagree": 0, "too_close_to_tell": 1}}, "PBEsol against r²SCAN": {"on_each_member's_sign": {"agree": 4, "disagree": 1}, "on_each_pair's_order": {"agree": 10, "disagree": 0}, "mean_difference": -0.466, "mean_absolute_difference_as_percent_of_the_mean_size": 39.2, "mean_absolute_difference_in_changes_between_members_as_percent_of_their_mean_size": 17.3}, "RPBE against r²SCAN": {"on_each_member's_sign": {"agree": 5, "disagree": 0}, "on_each_pair's_order": {"agree": 9, "disagree": 0, "too_close_to_tell": 1}, "mean_difference": -0.284, "mean_absolute_difference_as_percent_of_the_mean_size": 31.0, "mean_absolute_difference_in_changes_between_members_as_percent_of_their_mean_size": 26.3}}}]}